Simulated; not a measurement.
{"formula": "FeAsO4", "space_group": "Pmn2_1", "property": "magnetic ordering temperature, exchange couplings and magnons", "method": {"name": "r²SCAN+U (U = 2.5 eV on Fe) fit to collinear orders' energies, with a classical Monte Carlo", "program": "The DFT code and UppASD 6.0.2", "known_error": "On oxides and fluorides with a U it was mostly too low, and came within a quarter of the measured ordering temperature for 7 of 9 in our first test but only 1 of 11 in a second, where it gave 0.1 to 2 times the measured one, and it was far too high for a ferromagnetic iodide."}, "notes": ["The couplings are from the energies of collinear orders, with the relaxed crystal held. 18 runs were made, in cells of up to 24 atoms. The k-meshes have 32 to 72 points.", "The magnons are from linear spin-wave theory without anisotropy.", "The Curie–Weiss temperature is much rougher than an ordering temperature, and can have the wrong sign where couplings compete.", "A coupling's neighbours are the number of such pairs that an atom of its first site has, on average.", "With the same couplings, quantum spins S would have mean-field and Curie–Weiss temperatures (S + 1)/S times as large as these classical ones.", "With a U the couplings and magnons may still be too strong. Classical spins order too low, which can hide that in the temperature.", "The remaining notes are on the crystal's structure and ground state.", "In our tests on oxides, the gap in r²SCAN with a U missed measured ones by 0.5 eV on average, and was about as often too wide as too narrow.", "r²SCAN+U can choose the wrong magnetic order, or give one to a crystal that really has none."], "caution": "The crystal's structure or ground state is in some doubt; see the notes after the results.", "structure": {"cell": {"a": 5.799, "b": 4.896, "c": 4.697}, "sites": [["Fe", "2a", 0, 0.0486, 0], ["As", "2a", 0, 0.6416, 0.434], ["O", "2a", 0, 0.3301, 0.2977], ["O", "2a", 0, 0.6891, 0.7845], ["O", "4b", 0.2222, 0.8299, 0.2867]], "relaxed_in": "r²SCAN+U (U = 2.5 eV on Fe)", "starting_structure": "a calculated one from the Alexandria database"}, "values": {"neel_temperature_K": 136, "mean_field_temperature_K": 226, "curie_weiss_temperature_K": -312, "model_keeps_the_order": true, "magnon_bandwidth_meV": 26, "fastest_magnon_speed_km_per_s": 11, "slowest_magnon_speed_km_per_s": 5.2, "mean_spins_with_what_they_induce_μB": {"Fe": 5.0}, "chief_couplings": [{"pair": "Fe–Fe", "distance_Å": 3.76, "neighbours": 4, "spins": "opposed", "J_meV": -15.2}, {"pair": "Fe–Fe", "distance_Å": 4.7, "neighbours": 2, "spins": "parallel", "J_meV": -0.29}, {"pair": "Fe–Fe", "distance_Å": 4.9, "neighbours": 2, "spins": "opposed", "J_meV": 0.03}, {"pair": "Fe–Fe", "distance_Å": 5.79, "neighbours": 2, "spins": "parallel", "J_meV": -3.0}, {"pair": "Fe–Fe", "distance_Å": 5.79, "neighbours": 4, "spins": "parallel", "J_meV": -1.0}, {"pair": "Fe–Fe", "distance_Å": 6.79, "neighbours": 2, "spins": "opposed", "J_meV": -4.4}, {"pair": "Fe–Fe", "distance_Å": 7.46, "neighbours": 4, "spins": "parallel", "J_meV": -0.1}]}, "ground_state": {"method": "r²SCAN+U", "program": "dft", "energy_above_hull_meV_per_atom": 51, "magnetic_order": "antiferromagnetic"}, "notes_on_the_results": {"notes": ["They are fitted to E = −Σ J e·e over pairs of unit vectors, so a positive J favours parallel spins. There are 7 couplings, out to 7.5 Å, which take in those of longer bonds. The fit has no separate term for 2 bonds within that reach, the shortest at 6.54 Å, so their couplings are either missing or taken in by others. The fit misses the energies by 0.02 meV per spin, where those energies span 70 meV per spin.", "All of one atom's couplings add up to: Fe +58.6 meV. In such a sum each counts as positive where it favours this order. In the model, parallel spins lie 70 meV per spin above this order, with the structure held.", "In the model this order is stable against every small turn, so no spiral, canting or other order lies lower.", "The remaining notes are on the crystal's structure and ground state.", "The crystal lies 51 meV per atom above another structure of this formula, one from our own calculations in space group Pbcn.", "Another structure of this formula, a measured one (COD 1544550) in space group P2_1/c, lies 49 meV per atom below the crystal."]}, "run_times": {"this_property": ["r²SCAN+U single point, 18 runs (spin-polarised): from 18 s (12 atoms, 72 k-points) to 49 s (24 atoms, 32 k-points) on 4 vCPUs (Intel Xeon), summing to 10 min.", "UppASD, classical Heisenberg Monte Carlo temperature scan with the model's ground state and spin waves (4 spins and 40 couplings per cell, supercells of some thousands of spins): 30 s on 16 vCPUs (AMD EPYC).", "Together these used 50 vCPU-minutes."]}}